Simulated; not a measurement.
{"formula": "Ca3Ga2Si4", "space_group": "C2/m", "property": "optical response and colour of a metal", "method": {"name": "r²SCAN", "program": "dft", "known_error": "In our tests on 21 metals, its reflectance near 633 nm missed the measured one by 4 percentage points in the median, but by 19 to 28 in copper, TiN and AuAl₂, and in an earlier test by 38 in VN."}, "notes": ["The spectrum is that of independent particles, without local fields or spin–orbit coupling. The free electrons' damping isn't calculated, but taken as 0.1 eV. The transitions between bands are smeared by 0.1 eV, and their lifetimes, which would smooth peaks and dips, are left out.", "A reflectance is a flat surface's at normal incidence, and the colour is that of its mirror reflection in daylight. They and ε are means over polarisations. The film is free-standing and has that mean ε, and the sunlight is AM1.5G. The sphere is far smaller than the wavelength, and a value for a range is a mean over photon energy. The dip is the lowest clear local minimum from 390 to 750 nm, and its place is only rough.", "The lowest plasmon is taken as the first energy at which ε₁ rises through zero with an ε₂ under 2, or under 5 if that zero is sharp. The strongest peak of energy loss can lie far higher. Over 8 eV ε₁ often grazes zero, so the plasmon can be many eV wide, and another zero could have counted. Its energy hasn't been tested against measurement."], "structure": {"cell": {"a": 11.205, "b": 4.118, "c": 8.247, "beta": 96.74}, "sites": [["Ca", "2a", 0, 0, 0], ["Ca", "4i", 0.3327, 0, 0.3298], ["Ga", "4i", 0.3967, 0, 0.729], ["Si", "4i", 0.0645, 0, 0.3988], ["Si", "4i", 0.2769, 0, 0.9477]], "relaxed_in": "r²SCAN", "starting_structure": "a calculated one from the Alexandria database"}, "values": {"unscreened_plasma_energy_of_free_electrons_eV": 4.32, "least_unscreened_plasma_energy_over_polarisations_eV": 2.75, "polarisation_of_plasmon_and_onset": "in the direction in which the crystal conducts best", "lowest_plasmon_eV": 13.99, "interband_onset_eV": null, "reflectance_percent": {"450 nm": 44, "550 nm": 28, "633 nm": 32, "650 nm": 34}, "permittivity_at_633_nm": {"ε1": 1.6, "ε2": 6.1}, "dip_in_reflectance": {"wavelength_nm": 560, "reflectance_percent": 27}, "interband_ε2": {"0.5 eV": 26, "0.75 eV": 31, "1 eV": 22, "1.25 eV": 19, "1.5 eV": 10, "2 eV": 5.7, "3 eV": 14, "5 eV": 7.9}, "colour_CIELAB": {"L*": 62, "a*": 7, "b*": -16, "C*": 17}, "sunlight_absorbed_by_an_opaque_piece_percent": 49, "daylight_through_a_10_nm_film_percent": 52, "width_of_hyperbolic_range_eV": 0.0, "absorption_of_a_small_sphere_in_water_um2_per_um3": {"400 to 700 nm": 16, "700 to 1350 nm": 10}, "mean_interband_ε2_from_800_to_2500_nm": 22}, "ground_state": {"method": "r²SCAN", "program": "dft", "energy_above_hull_meV_per_atom": 30, "magnetic_order": "none"}, "notes_on_the_results": {"notes": ["The free electrons' plasma energy is 4.32 eV (5.4 along b, 4.4 at 25° from c and 2.7 at 32° from a). The plasmon is given for light polarised in the direction in which the crystal conducts best. That polarisation's ε₁ first rises through zero at 1.89 eV, but with an ε₂ of 6.8 that is too damped to count as a plasmon. The lowest zero that is sharp, or has little loss, is the plasmon at 13.99 eV.", "Up to 8 eV, the mean ε₂ of the transitions between bands has a local peak of 17 at 2.8 eV. For light polarised in the direction in which the crystal conducts best, the ε₂ of the transitions between bands is already over 1 at 0.3 eV, the lowest energy that is looked at, so no onset is given. A clear window, in which it stays under 1 just above the plasmon, is looked for only where the plasmon lies under 5 eV.", "At 633 nm, by axis, ε is −1.2 + 6.2i at 37° from a, 1.5 + 6.6i along b and 4.6 + 5.4i at 30° from c. Depending on the polarisation, the reflectance runs from 25 to 39%, a contrast of 14 points.", "Between 0.5 and 5 eV, a small sphere of it in water absorbs with its most prominent peak at 1.80 eV, where its cross-section for each volume is 23 μm² per μm³ and ε is −2.7 + 7.3i for the polarisation that absorbs most. By 5 eV that cross-section has risen further, to 57. The sphere's plasmon needs ε₁ near −3.5 and a small ε₂.", "From 3.41 eV to 5.18 eV, ε₁ is negative for one polarisation and positive for another, and that is the widest of several such stretches. But to count as hyperbolic it has to be larger in size than ε₂ in both, and no such range is 0.05 eV wide. Within that stretch it comes nearest at 4.32 eV, where ε is −6.8 + 15i at 33° from c and 4.1 + 9.0i at 40° from a."]}, "run_times": {"this_property": ["r²SCAN single point with independent-particle optics (9 atoms, 384 k-points, 107 bands, k·p interpolation between the k-points): 34 s on 16 vCPUs (AMD EPYC)."]}}